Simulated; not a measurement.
{"formula": "LaScTeO6", "space_group": "P-31c", "property": "band gap", "method": {"name": "HSE06, without phonons or spin–orbit coupling, but for the values that name the coupling", "program": "dft"}, "notes": ["The change that spin–orbit coupling makes to the gap is from HSE06 made self-consistent with it."], "structure": {"cell": {"a": 5.348, "c": 10.247}, "sites": [["La", "2b", 0, 0, 0], ["Sc", "2c", "1/3", "2/3", 0.25], ["Te", "2d", "2/3", "1/3", 0.25], ["O", "12i", 0.0249, 0.3809, 0.6437]], "relaxed_in": "r²SCAN", "starting_structure": "a calculated one from the Alexandria database"}, "values": {"band_gap_eV": 5.32, "gap_type": "indirect", "valence_top_at": "M", "conduction_bottom_at": "Γ", "least_direct_gap_eV": 5.44, "least_direct_gap_at": "M", "band_gap_with_spin_orbit_eV": 5.32, "least_direct_gap_with_spin_orbit_eV": 5.45}, "ground_state": {"method": "r²SCAN", "program": "dft", "energy_above_hull_meV_per_atom": 7, "band_gap_eV": 4.15, "band_gap_with_spin_orbit_eV": 4.16, "magnetic_order": "none"}, "notes_on_the_results": {"on_the_method": {"known_error": "In our tests on crystals other than halides to which it gave 4 to 6 eV, HSE06 missed 14 measured band gaps by 0.4 eV on average, nearly always too narrow, and 28 edges of absorption by as much, either way."}}, "run_times": {"this_property": ["HSE06 single point (18 atoms, 32 k-points): 12 s on 16 vCPUs (AMD EPYC).", "HSE06 single point with band energies (18 atoms, 18 k-points, bands at 1 k-point): 16 s on 16 vCPUs (AMD EPYC).", "HSE06+SOC single point with band energies (18 atoms, 18 k-points, bands at 1 k-point): 95 s on 16 vCPUs (AMD EPYC).", "Together these used 33 vCPU-minutes."]}}